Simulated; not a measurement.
{"formula": "TaNi6Al", "space_group": "P4/mmm", "property": "relaxed structure and formation energy", "method": {"name": "r²SCAN", "program": "dft", "known_error": "On alloys and other crystals with few anions or none in our tests, it missed measured formation enthalpies by 0.05 eV per atom and volumes by 1.5% on average. Its competing phases and elements may have used any of our builds. Put on one zero, their energies agreed within 0.13 meV per atom in nine of ten, but about one magnetic run in fifty ended in another state."}, "notes": ["A learned potential took the relaxation's first steps, and DFT finished it. No distortion of lower symmetry was looked for, except any that an order of spins or orbitals brings, so the crystal may be unstable against one.", "The values with spin–orbit coupling rest on a further run, with no atom moved. All the others leave it out.", "The hull is built from a list of measured and predicted phases of these elements, in the same method. Most of those were relaxed by a learned potential and then loosely by DFT, which in a few left the potential's cell as it was.", "In our tests the cohesive energies of 22 transition metals missed by 0.4 eV per atom on average, and a compound carries its elements' errors in proportion.", "The states at the Fermi level are averaged over about 0.1 eV.", "A label such as Ni1 counts that element's sites, in the structure's order.", "The formation energy is relative to bcc Ta, ferromagnetic fcc Ni and fcc Al."], "values": {"formation_energy_eV_per_atom": -0.413, "energy_above_hull_meV_per_atom": 0, "cohesive_energy_eV_per_atom": 5.35, "band_gap_eV": 0.0, "states_at_fermi_level_per_eV_per_atom": 0.13, "unenhanced_sommerfeld_coefficient_mJ_per_K2_per_mol_of_atoms": 0.31, "density_g_per_cm3": 10.15, "volume_Å3_per_atom": 11.46, "magnetic_order": "none", "formation_energy_with_spin_orbit_eV_per_atom": -0.415, "band_gap_with_spin_orbit_eV": 0.0, "states_at_fermi_level_with_spin_orbit_per_eV_per_atom": 0.13, "dimensions_of_bonding": 3, "is_polar": false, "nearest_neighbours_Å": {"Ni–Al": 2.5, "Ni–Ni": 2.5, "Ta–Ni": 2.54}, "neighbours": {"Ta": "12 Ni (4 at 2.54 and 8 at 2.55 Å) [cuboctahedron]", "Ni1": "4 Ta at 2.54 Å and 8 Ni at 2.55 Å [cuboctahedron]", "Ni2": "8 Ni at 2.50 Å and 4 Al at 2.54 Å [cuboctahedron]", "Ni3": "8 Ni (2 at 2.50, 4 at 2.54 and 2 at 2.55 Å), 2 Al at 2.50 Å and 2 Ta at 2.55 Å [cuboctahedron]", "Al": "12 Ni (8 at 2.50 and 4 at 2.54 Å) [cuboctahedron]"}, "shortest_distances_of_other_pairs_Å": {"Ta–Al": 3.55, "Ta–Ta": 3.59, "Al–Al": 3.59}, "lowest_mixture_of_other_formulas": [{"formula": "TaNi9Al2", "space_group": "P4/mmm", "share_of_atoms": 0.75, "formation_energy_eV_per_atom": -0.418, "structure_is_from": "the Materials Project"}, {"formula": "TaNi3", "space_group": "I4/mmm", "share_of_atoms": 0.25, "formation_energy_eV_per_atom": -0.341, "structure_is_from": "the Materials Project"}], "energy_above_that_mixture_meV_per_atom": -14}, "structure": {"cell": {"a": 3.594, "c": 7.097}, "sites": [["Ta", "1a", 0, 0, 0], ["Ni", "1c", 0.5, 0.5, 0], ["Ni", "1d", 0.5, 0.5, 0.5], ["Ni", "4i", 0, 0.5, 0.2542], ["Al", "1b", 0, 0, 0.5]], "relaxed_in": "r²SCAN", "before_relaxation": {"source": "a guess, made by putting other elements into another crystal's structure, and relaxing or resizing it with learned potentials", "space_group": "P4/mmm", "cell": {"a": 3.592, "c": 7.106}, "sites": [["Ta", "1a", 0, 0, 0], ["Ni", "1c", 0.5, 0.5, 0], ["Ni", "1d", 0.5, 0.5, 0.5], ["Ni", "4i", 0, 0.5, 0.2548], ["Al", "1b", 0, 0, 0.5]]}}, "notes_on_the_results": {"notes": ["Another structure of this formula, one from the Materials Project in space group P6_3/mmc, lies 9 meV per atom above the crystal.", "The relaxed crystal is itself among the listed phases, one built by analogy with a form of TaNi₆Ga.", "No lower state came from starting with parallel or opposed spins.", "Its electrons could fill whole bands, but these overlap the next by at least 1.74 eV."]}, "run_times": {"relaxation_and_ground_state": ["The learned potential PET-OMat, first guess at the structure, which DFT may not use (8 atoms): 12 s on 4 vCPUs (Intel Xeon).", "r²SCAN single point, 12 runs: from 5 s (8 atoms, 384 k-points, light settings) to 26 s (16 atoms, 192 k-points, spin-polarised, light settings) on 4 vCPUs (AMD EPYC), summing to 2.6 min.", "r²SCAN single point (16 atoms, 250 k-points, spin-polarised, light settings): 14 s on 16 vCPUs (AMD EPYC).", "r²SCAN relaxation (8 atoms, 400 k-points, 5 steps): 13 s on 4 vCPUs (AMD EPYC).", "r²SCAN single point with band energies (8 atoms, 486 k-points, bands at 234 k-points): 20 s on 4 vCPUs (AMD EPYC).", "r²SCAN single point with density of states (8 atoms, 216 k-points, 1,728-point k-mesh for the density of states): 16 s on 4 vCPUs (AMD EPYC).", "r²SCAN+SOC single point with density of states (8 atoms, 216 k-points, 1,728-point k-mesh for the density of states): 18 s on 16 vCPUs (AMD EPYC).", "Together these used 23 vCPU-minutes."]}}